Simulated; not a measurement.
{"formula": "Cs4CuP2Cl12", "space_group": "C2/m", "property": "electric field gradients and quadrupole couplings", "method": {"name": "r²SCAN+rVV10", "program": "dft", "known_error": "In our tests on 74 crystals, none a known magnet or with a U, 83 quadrupole couplings lay typically 10% from the measured ones, but small ones can be far off, and in four salts with nearly degenerate d orbitals Fe's Mössbauer splittings were mostly 1.6 to 3 times too large."}, "notes": ["The gradients are for atoms at rest. Vzz is the tensor's principal value of largest size. A coupling is the size of eQVzz/h, for the isotope's tabulated quadrupole moment Q (Stone, IAEA, INDC(NDS)-0833, 2021). A site's number counts its element's sites in the structure's order.", "The gradients are those of the magnetic state, whose order, uneven filling of the orbitals or slight distortion can give a site a gradient or an asymmetry that the structure's symmetry forbids. Where it makes a site's atoms differ, the largest is given. An NQR line leaves out the hyperfine field of that order, which would split it.", "The remaining notes are on the crystal's structure and ground state.", "Without a U, the gap in r²SCAN+rVV10 of a compound with moments on an open d shell can be several times too narrow.", "r²SCAN+rVV10 can choose the wrong magnetic order, or give one to a crystal that really has none."], "values": {"sites": {"Cs1": {"Vzz_1e21_V_per_m2": 3.62, "asymmetry": 0.76, "isotope": "133Cs", "quadrupole_coupling_size_MHz": 0.3, "highest_NQR_line_MHz": 0.06}, "Cs2": {"Vzz_1e21_V_per_m2": 1.81, "asymmetry": 0.6, "isotope": "133Cs", "quadrupole_coupling_size_MHz": 0.15, "highest_NQR_line_MHz": 0.031}, "Cu": {"Vzz_1e21_V_per_m2": -9.01, "asymmetry": 0.01, "Vzz_axis": "at 90° to its shortest bond (to Cl)", "isotope": "63Cu", "quadrupole_coupling_size_MHz": 47.9, "highest_NQR_line_MHz": 24.0}, "P": {"Vzz_1e21_V_per_m2": -5.11, "asymmetry": 0.17}, "Cl1": {"Vzz_1e21_V_per_m2": 17.7, "asymmetry": 0.03, "isotope": "35Cl", "quadrupole_coupling_size_MHz": 34.9, "highest_NQR_line_MHz": 17.5}, "Cl2": {"Vzz_1e21_V_per_m2": 13.2, "asymmetry": 0.05, "isotope": "35Cl", "quadrupole_coupling_size_MHz": 26.0, "highest_NQR_line_MHz": 13.0}, "Cl3": {"Vzz_1e21_V_per_m2": 15.2, "asymmetry": 0.19, "isotope": "35Cl", "quadrupole_coupling_size_MHz": 29.9, "highest_NQR_line_MHz": 15.1}, "Cl4": {"Vzz_1e21_V_per_m2": 24.8, "asymmetry": 0.07, "isotope": "35Cl", "quadrupole_coupling_size_MHz": 48.9, "highest_NQR_line_MHz": 24.5}}}, "structure": {"cell": {"a": 12.654, "b": 7.167, "c": 12.687, "beta": 111.59}, "sites": [["Cs", "4i", 0.1279, 0, 0.3642], ["Cs", "4i", 0.3791, 0, 0.1175], ["Cu", "2a", 0, 0, 0], ["P", "4i", 0.235, 0, 0.7319], ["Cl", "4i", 0.1342, 0, 0.8552], ["Cl", "4i", 0.3606, 0, 0.6217], ["Cl", "8j", 0.115, 0.2255, 0.1121], ["Cl", "8j", 0.1339, 0.2216, 0.6321]], "relaxed_in": "r²SCAN+rVV10", "starting_structure": "a guess, made by putting other elements into another crystal's structure, and relaxing or resizing it with learned potentials"}, "ground_state": {"method": "r²SCAN+rVV10", "program": "dft", "energy_above_hull_meV_per_atom": 0, "magnetic_order": "antiferromagnetic"}, "notes_on_the_results": {"notes": ["By Löwdin's projections, Cu's d orbitals hold 9.45 electrons, and dxy + dx²−y² − (dxz + dyz)/2 − dz² is −0.46, with z along the axis of Vzz. These counts move charge from anions to cations, so they compare only between sites with like neighbours, and to about 0.03 electron. A positive imbalance makes Vzz more positive, but uneven p orbitals, which aren't counted, often outweigh it."]}, "run_times": {"this_property": ["r²SCAN+rVV10 single point with electric field gradients (38 atoms, 54 k-points, spin-polarised): 88 s on 16 vCPUs (Intel Xeon).", "r²SCAN+rVV10 single point (38 atoms, 54 k-points, spin-polarised): 79 s on 16 vCPUs (AMD EPYC).", "Together these used 45 vCPU-minutes."]}}